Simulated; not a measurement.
{"formula": "Sr3TeO6", "space_group": "R-3", "property": "orbital make-up of the electronic states", "method": {"name": "r²SCAN, with Löwdin's projections of the states", "program": "our DFT code", "known_error": "In our tests on 61 crystals, our DFT code and VASP agreed within 0.05 eV on a centre and 1 point on a share nine times in ten, but another choice of orbitals often changes a share by 10 to 60% of itself, and typically moves a centre by 0.1 eV, or by 0.3 for an early metal's d and 0.7 for a metal's p."}, "notes": ["Our DFT code projects the states on free atoms' orbitals, made orthogonal by Löwdin's method, and our own script averages over energy, so counts and shares are approximate.", "A shell's centre is the mean energy of the middle 80% of its filled states, over all its element's atoms, and its marks are the means around their 10% and 90% points. Its count includes its share of the bonds, so a formally empty shell has one too.", "What a shell has below the lowest energy that is counted, as in the 2s bands of N, O and F, is left out, so its count can be short.", "Energies are from the valence-band top, and states are counted down to −12 eV, or −17 for Te 5s. A shell may have gaps between its marks, so its centre is a mean and needn't be a level. Weight in a distant band can pull a mark far out, and the centre too.", "The shares of the highest filled and the lowest empty state are means over any states that are degenerate with them. Those within 0.3 eV can differ, since a flatter band nearby can outweigh that state.", "The empty d shell of Sr is projected on for the shares, and not for the counts.", "The d shell of Sr is wide enough to take in part of the neighbours' states, so its weight in the filled states can be too high.", "These states are calculated without spin–orbit coupling, which would split Te 5p.", "The remaining notes are on the crystal's structure and ground state.", "The gap in r²SCAN is typically 20 to 30% too narrow, by our tests."], "caution": "Some of these results are doubtful; see the notes after them.", "values": {"filled_shells": {"Te 5s": {"electrons_per_atom": 0.7, "centre_eV": -8.45, "lower_mark_eV": -10.4, "upper_mark_eV": -8.3}, "Te 5p": {"electrons_per_atom": 1.2, "centre_eV": -4.55, "lower_mark_eV": -4.8, "upper_mark_eV": -4.3}, "O 2p": {"electrons_per_atom": 5.2, "centre_eV": -1.66, "lower_mark_eV": -4.4, "upper_mark_eV": -0.3}}, "shares_within_0.3_eV_of_the_valence_band_top_percent": {"O 2p": 95, "Sr 4d": 3, "the rest": 2}, "shares_within_0.3_eV_of_the_conduction_band_bottom_percent": {"O 2p": 27, "Te 5s": 18, "Sr 4d": 1, "the rest": 55}, "shares_of_the_highest_filled_state_percent": {"O 2p": 97, "Sr 4d": 1, "the rest": 2}, "shares_of_the_lowest_empty_state_percent": {"O 2p": 23, "Te 5s": 16, "the rest": 61}}, "structure": {"cell": {"a": 6.047, "c": 14.208}, "sites": [["Sr", "3a", 0, 0, 0], ["Sr", "6c", 0, 0, 0.2613], ["Te", "3b", 0, 0, 0.5], ["O", "18f", 0.0506, 0.4372, 0.2457]], "relaxed_in": "r²SCAN", "starting_structure": "a calculated one from the Materials Project"}, "ground_state": {"method": "r²SCAN", "program": "our DFT code", "energy_above_hull_meV_per_atom": 20, "magnetic_order": "none"}, "notes_on_the_results": {"notes": ["The rest of the states lies in shells that aren't named, such as most elements' outer s, or in no orbital, as between the atoms. At the conduction-band bottom it is so large that the named shells are a poor description. Most metals' empty p shells aren't projected on, so their neighbours' counts and shares take in part of that weight.", "The remaining notes are on the crystal's structure and ground state.", "The crystal's relaxation began in space group R3 with 10 atoms in the primitive cell, and ended within 0.03 Å of the higher symmetry of space group R-3.", "The crystal lies 20 meV per atom above another structure of this formula, a measured one (COD 8104520) in space group P-1."]}, "run_times": {"this_property": ["Our DFT code, r²SCAN single point with density of states, 2 runs (10 atoms, 5×5×5 k-mesh, 11×11×11 k-mesh for the density of states): 8 to 21 s each on 16 vCPUs.", "Of these, the runs added for the analysis of the shells (methods run: r²SCAN) used 5.6 vCPU-minutes.", "Of these, the runs added for the analysis of the band edges (methods run: r²SCAN) used 2.1 vCPU-minutes.", "A calculation may also rest on runs that weren't added for it."]}}